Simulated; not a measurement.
{"material": "Mo(110) on WO₂(100) (tugarinovite structure)", "family": "metal films on metallic oxides", "design": {"metal": "Mo(110)", "substrate": "WO2(100)"}, "interface": "Mo(110) on WO₂(100) (tugarinovite structure)", "metal_structure": "bcc", "model": "A clean film on a clean face, at 0 K. It is strained to a common cell with at least six of its atoms to a layer, and never to a smaller one or a multiple of that, even where the two lattices match, so it usually meets the face at many different sites. The work of adhesion is the work to part them, or twice the metal's surface energy if that is less. The contact angle follows from it by the Young–Dupré equation.", "method": "r²SCAN+rVV10 with PAW at 450 eV, in the DFT code. The learned potential PET-MAD searched for the face's reconstruction and the film's placing, and DFT relaxed the lowest that it found, with the ceramic's lower half held and the film's outer layers rigid. There is no dipole correction. Each material's crystal and surface energy, and an insulator's band edges, were calculated once beforehand, and aren't among this design's timed runs.", "check_against_measurements": {"summary": "No measurement of wetting was found for these crystals, so the values are unchecked. On insulating oxides and halides, the same method's changes were 0.73 J/m² off, against 0.84 for predicting none.", "properties": {}}, "known_limit": "There is no Hubbard U, and no spin unless the metal is a magnet, so the oxide's metal ions at the cut face may be poorly described.", "work_of_adhesion_J_per_m2": 2.81, "work_to_part_J_per_m2": 2.81, "work_to_part_before_sides_relax_J_per_m2": 4.22, "work_to_part_by_PET_MAD_J_per_m2": 2.15, "contact_angle_degrees": 100, "metal_surface_energy_J_per_m2": 3.37, "ceramic_surface_energy_mean_of_both_faces_J_per_m2": 1.91, "first_layer_above_highest_ceramic_atom_angstrom": 1.82, "first_layer_to_nearest_ceramic_atom": {"Mo–O": {"least_angstrom": 2.01, "mean_angstrom": 2.65}, "Mo–W": {"least_angstrom": 2.56, "mean_angstrom": 2.86}}, "in_the_top_angstrom_of_a_cell_of_the_bare_face": "2 O and 2 W", "area_angstrom2": 83.2, "film_principal_strains": [0.0395, -0.0457], "angle_as_laid_between_film_shortest_in_plane_bond_and_face_shortest_repeat_degrees": 21.1, "k_mesh": [5, 2, 1], "crystals": ["WO₂ is indexed in P21/c, with a = 5.550 Å, b = 4.898 Å, c = 5.660 Å, β = 120.7°, as DFT relaxed it. It started from the Crystallography Open Database's entry 1548686, which PET-MAD relaxed first."], "structure_relaxed_by_PET_MAD": {"cell_angstrom": [[0.0, 5.66, 0.0], [-14.695, 0.0, 0.0], [0.0, 0.0, 28.014]], "elements": ["O", "O", "O", "O", "O", "O", "W", "W", "W", "W", "W", "W", "O", "O", "O", "O", "O", "O", "O", "O", "O", "O", "O", "O", "W", "W", "W", "W", "W", "W", "O", "O", "O", "O", "O", "O", "O", "O", "O", "O", "O", "O", "W", "W", "W", "W", "W", "W", "O", "O", "O", "O", "O", "O", "O", "O", "O", "O", "O", "O", "W", "W", "W", "W", "W", "W", "O", "O", "O", "O", "O", "O", "Mo", "Mo", "Mo", "Mo", "Mo", "Mo", "Mo", "Mo", "Mo", "Mo", "Mo", "Mo", "Mo", "Mo", "Mo", "Mo", "Mo", "Mo", "Mo", "Mo", "Mo", "Mo", "Mo", "Mo", "Mo", "Mo", "Mo", "Mo", "Mo", "Mo", "Mo", "Mo", "Mo", "Mo", "Mo", "Mo", "Mo", "Mo", "Mo", "Mo", "Mo", "Mo", "Mo", "Mo", "Mo", "Mo", "Mo", "Mo"], "positions_angstrom": [[-6.232, 4.989, 5.501], [-1.334, 4.989, 5.501], [-11.131, 4.989, 5.501], [-6.015, 2.159, 5.5], [-1.116, 2.159, 5.5], [-10.913, 2.159, 5.5], [-5.044, 0.552, 6.256], [-0.146, 0.552, 6.256], [-9.942, 0.552, 6.256], [-7.203, 3.383, 6.255], [-2.304, 3.383, 6.255], [-12.101, 3.383, 6.255], [-8.447, 1.851, 6.683], [-3.549, 1.851, 6.683], [-13.346, 1.851, 6.683], [-8.698, 4.68, 6.681], [-3.8, 4.68, 6.681], [-13.596, 4.68, 6.681], [-6.266, 3.849, 7.868], [-1.368, 3.849, 7.868], [-11.165, 3.849, 7.868], [-5.981, 1.018, 7.869], [-1.082, 1.018, 7.869], [-10.879, 1.018, 7.869], [-7.413, 2.26, 8.403], [-2.514, 2.26, 8.403], [-12.311, 2.26, 8.403], [-9.732, 5.09, 8.404], [-4.834, 5.09, 8.404], [-14.631, 5.09, 8.404], [-8.828, 3.421, 9.163], [-3.93, 3.421, 9.163], [-13.727, 3.421, 9.163], [-8.316, 0.591, 9.163], [-3.418, 0.591, 9.163], [-13.215, 0.591, 9.163], [-6.382, 2.258, 10.205], [-1.491, 2.255, 10.187], [-11.266, 2.278, 10.175], [-5.857, 5.094, 10.206], [-0.964, 5.092, 10.201], [-10.756, 5.103, 10.192], [-4.915, 3.417, 11.025], [0.001, 3.368, 10.966], [-9.85, 3.418, 11.024], [-7.333, 0.578, 11.013], [-2.401, 0.578, 11.046], [-12.247, 0.608, 10.979], [-8.757, 1.809, 11.484], [-3.834, 1.805, 11.566], [-13.597, 1.856, 11.33], [-8.407, 4.633, 11.509], [-3.517, 4.663, 11.554], [-13.318, 4.651, 11.47], [-6.283, 0.989, 12.644], [-1.365, 1.027, 12.665], [-11.196, 1.027, 12.587], [-5.991, 3.824, 12.629], [-1.114, 3.783, 12.526], [-10.936, 3.85, 12.638], [-7.401, 5.032, 13.296], [-2.387, 5.017, 13.312], [-12.355, 5.152, 13.269], [-9.819, 2.217, 13.282], [-4.918, 2.217, 13.276], [-14.881, 2.332, 13.627], [-8.374, 3.398, 13.793], [-3.543, 3.529, 13.995], [-13.46, 3.651, 13.813], [-8.871, 0.546, 13.762], [-3.805, 0.688, 13.999], [-13.646, 0.838, 13.773], [-20.911, 6.832, 15.9], [-18.402, 7.798, 15.737], [-20.86, 4.008, 15.87], [-18.459, 4.996, 15.725], [-15.961, 5.877, 15.939], [-13.491, 6.716, 15.813], [-11.054, 7.733, 15.928], [-15.975, 8.72, 15.874], [-13.48, 3.879, 15.83], [-11.041, 4.923, 15.915], [-23.309, 5.956, 15.767], [-23.37, 8.764, 15.803], [-22.094, 7.746, 18.019], [-19.621, 8.723, 18.016], [-22.092, 4.901, 18.037], [-19.644, 5.904, 18.013], [-17.212, 6.818, 18.027], [-14.74, 7.78, 18.045], [-12.308, 8.679, 18.061], [-17.235, 3.998, 18.07], [-14.749, 4.933, 18.047], [-12.304, 5.832, 18.052], [-9.83, 6.835, 18.052], [-9.819, 4.004, 18.069], [-20.87, 6.815, 20.292], [-18.42, 7.758, 20.292], [-20.87, 3.985, 20.292], [-18.42, 4.928, 20.292], [-15.971, 5.871, 20.292], [-13.522, 6.815, 20.292], [-11.073, 7.758, 20.292], [-15.971, 8.701, 20.292], [-13.522, 3.985, 20.292], [-11.073, 4.928, 20.292], [-23.319, 5.871, 20.292], [-23.319, 8.701, 20.292], [-22.094, 7.758, 22.514], [-19.645, 8.701, 22.514], [-22.094, 4.928, 22.514], [-19.645, 5.872, 22.514], [-17.196, 6.815, 22.514], [-14.747, 7.758, 22.514], [-12.297, 8.701, 22.514], [-17.196, 3.985, 22.514], [-14.747, 4.928, 22.514], [-12.297, 5.872, 22.514], [-9.848, 6.815, 22.514], [-9.848, 3.985, 22.514]]}, "structure_relaxed_by_DFT": {"cell_angstrom": [[0.0, 5.66, 0.0], [-14.695, 0.0, 0.0], [0.0, 0.0, 28.014]], "elements": ["O", "O", "O", "O", "O", "O", "W", "W", "W", "W", "W", "W", "O", "O", "O", "O", "O", "O", "O", "O", "O", "O", "O", "O", "W", "W", "W", "W", "W", "W", "O", "O", "O", "O", "O", "O", "O", "O", "O", "O", "O", "O", "W", "W", "W", "W", "W", "W", "O", "O", "O", "O", "O", "O", "O", "O", "O", "O", "O", "O", "W", "W", "W", "W", "W", "W", "O", "O", "O", "O", "O", "O", "Mo", "Mo", "Mo", "Mo", "Mo", "Mo", "Mo", "Mo", "Mo", "Mo", "Mo", "Mo", "Mo", "Mo", "Mo", "Mo", "Mo", "Mo", "Mo", "Mo", "Mo", "Mo", "Mo", "Mo", "Mo", "Mo", "Mo", "Mo", "Mo", "Mo", "Mo", "Mo", "Mo", "Mo", "Mo", "Mo", "Mo", "Mo", "Mo", "Mo", "Mo", "Mo", "Mo", "Mo", "Mo", "Mo", "Mo", "Mo"], "positions_angstrom": [[-6.232, 4.989, 5.501], [-1.334, 4.989, 5.501], [-11.131, 4.989, 5.501], [-6.015, 2.159, 5.5], [-1.116, 2.159, 5.5], [-10.913, 2.159, 5.5], [-5.044, 0.552, 6.256], [-0.146, 0.552, 6.256], [-9.942, 0.552, 6.256], [-7.203, 3.383, 6.255], [-2.304, 3.383, 6.255], [-12.101, 3.383, 6.255], [-8.447, 1.851, 6.683], [-3.549, 1.851, 6.683], [-13.346, 1.851, 6.683], [-8.698, 4.68, 6.681], [-3.8, 4.68, 6.681], [-13.596, 4.68, 6.681], [-6.266, 3.849, 7.868], [-1.368, 3.849, 7.868], [-11.165, 3.849, 7.868], [-5.981, 1.018, 7.869], [-1.082, 1.018, 7.869], [-10.879, 1.018, 7.869], [-7.413, 2.26, 8.403], [-2.514, 2.26, 8.403], [-12.311, 2.26, 8.403], [-9.732, 5.09, 8.404], [-4.834, 5.09, 8.404], [-14.631, 5.09, 8.404], [-8.828, 3.421, 9.163], [-3.93, 3.421, 9.163], [-13.727, 3.421, 9.163], [-8.316, 0.591, 9.163], [-3.418, 0.591, 9.163], [-13.215, 0.591, 9.163], [-6.37, 2.265, 10.217], [-1.466, 2.29, 10.192], [-11.263, 2.296, 10.187], [-5.876, 5.112, 10.211], [-0.999, 5.113, 10.189], [-10.797, 5.124, 10.186], [-4.921, 3.422, 11.018], [0.014, 3.42, 10.973], [-9.862, 3.431, 11.017], [-7.34, 0.579, 11.016], [-2.39, 0.601, 11.03], [-12.289, 0.583, 10.965], [-8.747, 1.827, 11.477], [-3.807, 1.841, 11.559], [-13.572, 1.871, 11.351], [-8.431, 4.66, 11.485], [-3.522, 4.688, 11.55], [-13.388, 4.71, 11.346], [-6.274, 0.975, 12.636], [-1.296, 1.0, 12.673], [-11.167, 0.943, 12.536], [-6.01, 3.813, 12.611], [-1.144, 3.756, 12.562], [-10.906, 3.87, 12.68], [-7.376, 5.022, 13.344], [-2.403, 5.06, 13.274], [-12.131, 5.174, 13.612], [-9.844, 2.205, 13.269], [-4.931, 2.243, 13.262], [-14.783, 2.345, 13.55], [-8.415, 3.391, 13.783], [-3.544, 3.532, 14.004], [-13.404, 3.719, 13.781], [-8.826, 0.572, 13.757], [-3.814, 0.681, 13.956], [-13.509, 0.88, 13.801], [-20.927, 6.856, 15.856], [-18.431, 7.745, 15.73], [-20.909, 4.029, 15.823], [-18.462, 5.001, 15.697], [-15.978, 5.865, 15.917], [-13.544, 6.723, 15.807], [-11.067, 7.755, 15.885], [-15.992, 8.7, 15.847], [-13.55, 3.856, 15.823], [-11.091, 4.92, 15.939], [-23.353, 5.958, 15.77], [-23.391, 8.769, 15.821], [-22.118, 7.747, 18.001], [-19.659, 8.722, 17.996], [-22.121, 4.919, 18.033], [-19.681, 5.897, 17.995], [-17.235, 6.815, 18.017], [-14.785, 7.777, 18.056], [-12.35, 8.676, 18.051], [-17.263, 3.986, 18.039], [-14.78, 4.939, 18.033], [-12.34, 5.847, 18.066], [-9.872, 6.842, 18.046], [-9.852, 3.994, 18.08], [-20.905, 6.819, 20.262], [-18.456, 7.763, 20.262], [-20.905, 3.989, 20.262], [-18.456, 4.933, 20.262], [-16.006, 5.876, 20.262], [-13.557, 6.819, 20.262], [-11.108, 7.763, 20.262], [-16.006, 8.706, 20.262], [-13.557, 3.989, 20.262], [-11.108, 4.933, 20.262], [-23.354, 5.876, 20.262], [-23.354, 8.706, 20.262], [-22.129, 7.763, 22.485], [-19.68, 8.706, 22.485], [-22.129, 4.933, 22.485], [-19.68, 5.876, 22.485], [-17.231, 6.819, 22.485], [-14.782, 7.763, 22.485], [-12.332, 8.706, 22.485], [-17.231, 3.989, 22.485], [-14.782, 4.933, 22.485], [-12.332, 5.876, 22.485], [-9.883, 6.819, 22.485], [-9.883, 3.989, 22.485]]}, "run_times": ["search of a film's placings with PET-MAD (120 atoms): 112 s on 16 vCPUs (Intel Xeon).", "r²SCAN+rVV10 relaxation of a slab, 5 runs (48 to 120 atoms): 34 to 904 s each on 16 vCPUs (AMD EPYC)."]}